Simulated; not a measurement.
{"material": "amorphous SiO₂/largely crystalline HfO₂ with an oxide layer of 75% Ta and 25% Zr", "family": "dipole layers between amorphous silica and largely crystalline hafnia", "design": {"dopant": "Zr", "codopant": "Ta", "share": 75}, "added_cations_1e14_per_cm2": {"Ta": 5.44, "Zr": 1.81}, "method": "Learned potentials made this structure. NEP89 quenched the two films, and PET-MAD relaxed them, and then, with every mass set to 25 u, melted the middle of the stack at 5000 K, held it at 3200 K for 4.5 ps, cooled it to 1400 K in 9 ps and then to 100 K, and relaxed it. r²SCAN at 500 eV (PAW, Γ point, dipole correction) then relaxed it for up to 12 steps, towards 0.12 eV/Å. Atoms tagged 0 stayed where the potentials put them, and those tagged 2 moved as one body. The undoped stacks' and crystalline oxides' values were calculated beforehand in the DFT code, with the same PAW files. A threshold shift is the vacuum step of a blank, which is the same stack with a layer of HfO₂, less this stack's.", "check_against_measurements": "This method missed its check: for six elements, differences between mean shifts were 0.32 V off, where 0.25 was allowed and predicting no change gives 0.44. That supports a large change's direction, and not its size. The other quantities are unchecked. No measured shift was compared for Zr.", "limits": "There is no silicon channel, gate metal or fixed charge, and the layer was put at the interface by hand. The potentials have no explicit long-range electrostatics. PET-MAD's energies favour large dipoles more than r²SCAN's do, so it probably exaggerates differences between layers. The slab's free faces can set its gap. The melt's height is fixed by an assumed volume for each oxide, which the added thickness mostly repeats.", "note": "This is one small glass. Its step scatters from glass to glass by 0.6 to 1.2 V, depending on the layer, so only the mean of many is a prediction. A state's shares are as the DFT code divides it among the atoms, and another division would give other shares.", "zero_of_the_shifts": "The blank only adds HfO₂ to HfO₂, which should shift nothing, yet its vacuum step lies 0.26 ± 0.05 V from that of the stack with no layer, for an unknown cause. So the zero of these shifts is unsure by about that much, and those from the blank were mostly more negative than the measured ones. This layer's mean shift is negative from the blank and positive from the stack with no layer, so the calculation doesn't show which way it moves a threshold.", "threshold_shift_of_all_cells_V": {"mean": -0.092, "standard_error": 0.071, "cells": 126, "mean_from_the_stack_with_no_layer": 0.18}, "r2SCAN": {"vacuum_step_hafnia_less_silica_eV": -2.233, "slab_gap_eV": 3.701, "highest_filled_state_shares": {"Si": 0.0, "O": 0.95, "Hf": 0.03, "Ta": 0.01, "Zr": 0.02}, "lowest_empty_state_shares": {"Si": 0.0, "O": 0.46, "Hf": 0.53, "Ta": 0.01, "Zr": 0.0}, "threshold_shift_V": 0.86, "largest_force_left_eV_per_angstrom": 0.099, "dopants": {"Ta": {"effective_coordination_number": 5.0, "oxygen_bond_angstrom": 1.938, "share_of_its_oxygens_on_Si": 0.3, "share_of_its_oxygens_on_Hf": 0.63}, "Zr": {"effective_coordination_number": 4.58, "oxygen_bond_angstrom": 2.054, "share_of_its_oxygens_on_Si": 0.0, "share_of_its_oxygens_on_Hf": 0.78}}, "Si_O_Si_bridges": 42, "oxygens_on_one_Si": 12, "O_O_bonds": 0}, "structure_from_the_learned_potentials": {"cell_angstrom": [10.5, 10.5, 30.0], "elements": "Si Si Si O Si O Si O O O O Si Si Si Si O O Si O Si Si O O Si O Si O O Si O O Si O Si O Si Si O Si Si Si O O O O O O O O Si O O O O Si O O O O O O O O O O O O O O O O O O Hf Hf O O O O O O O O O Hf O O O O O O O O Hf O O O Hf O Hf O O Hf O Hf Hf Hf O O O Hf O O Hf Hf O O Hf O O Hf Hf O O O Hf Hf O O Hf Hf O Hf O O O O Hf Hf O O Hf O O Ta O O O O Ta Ta O O Zr O O O Ta Ta Ta O O O O O O Zr O O O O", "tags": "101111000111011101011101101001101000010001110000010101001001000001010111211112112111222122212111221211221122222222112222112121111211212112121221111111111111111111111111111", "positions_angstrom": [[4.582, 6.195, 10.736], [4.583, 10.281, 6.373], [2.383, 6.135, 14.132], [8.766, 10.011, 12.326], [9.058, 8.421, 12.356], [8.401, 3.913, 10.323], [7.96, 3.932, 8.758], [3.571, 0.845, 5.615], [2.392, 4.998, 7.877], [1.237, 8.311, 16.36], [5.796, 6.867, 9.899], [7.734, 6.058, 13.532], [2.43, 1.911, 6.132], [1.902, 0.813, 13.266], [4.24, 3.213, 10.619], [2.834, 0.661, 9.978], [4.439, 0.126, 7.976], [1.74, 3.754, 12.141], [9.932, 1.533, 7.631], [9.156, 3.798, 11.757], [8.487, 0.927, 11.608], [4.628, 6.96, 12.154], [4.771, 2.489, 9.153], [1.955, 9.976, 10.652], [4.501, 2.158, 11.796], [3.667, 1.329, 8.777], [4.983, 4.621, 10.854], [2.744, 3.464, 5.704], [8.448, 7.494, 6.93], [3.547, 5.895, 15.314], [1.209, 0.157, 11.93], [3.612, 7.319, 6.66], [10.095, 8.17, 13.601], [7.721, 10.218, 6.191], [0.664, 5.128, 6.011], [2.115, 6.365, 8.708], [6.062, 6.389, 8.398], [9.233, 2.233, 12.227], [2.249, 4.91, 6.252], [8.604, 1.15, 8.485], [9.87, 1.815, 6.027], [2.625, 3.534, 10.778], [0.896, 9.239, 9.638], [9.558, 7.946, 10.897], [9.361, 3.34, 5.69], [0.924, 1.578, 5.562], [7.606, 2.42, 8.3], [9.434, 7.773, 8.208], [8.337, 8.736, 5.889], [10.378, 7.939, 9.52], [4.711, 6.505, 7.538], [3.464, 0.254, 13.43], [7.852, 10.403, 7.804], [6.939, 1.29, 11.863], [9.651, 4.77, 6.433], [9.295, 4.494, 8.006], [0.71, 6.55, 9.439], [6.132, 10.405, 5.846], [3.072, 6.178, 5.604], [8.294, 4.75, 12.747], [4.128, 8.732, 6.074], [7.008, 7.414, 7.623], [8.808, 6.131, 6.099], [6.715, 4.896, 8.388], [2.352, 7.602, 7.669], [7.801, 7.434, 12.659], [8.712, 0.802, 5.448], [3.193, 6.363, 9.942], [2.51, 1.845, 7.759], [8.89, 0.816, 10.033], [6.26, 5.91, 14.156], [0.232, 4.214, 11.74], [8.588, 1.64, 24.479], [1.391, 6.77, 20.723], [0.563, 10.125, 20.298], [7.342, 3.788, 19.358], [7.282, 10.234, 17.404], [8.558, 3.391, 22.524], [5.41, 1.686, 20.984], [1.886, 2.591, 19.035], [0.904, 8.626, 24.552], [2.277, 8.786, 20.62], [5.019, 1.555, 16.84], [2.238, 5.015, 20.553], [4.713, 5.128, 23.009], [8.592, 8.632, 24.488], [8.556, 10.379, 22.532], [0.113, 1.55, 20.904], [5.833, 3.382, 22.712], [3.343, 1.633, 24.491], [8.561, 6.89, 22.523], [1.918, 4.641, 17.326], [0.588, 6.885, 22.723], [0.837, 3.572, 20.487], [5.549, 5.283, 20.863], [10.285, 5.322, 20.951], [3.344, 8.623, 24.479], [7.302, 6.881, 24.105], [10.257, 8.434, 20.961], [9.968, 5.136, 23.01], [2.169, 1.872, 16.621], [5.271, 8.432, 20.893], [7.297, 3.386, 24.105], [3.309, 6.862, 22.531], [6.88, 7.04, 20.745], [1.248, 10.406, 16.485], [9.968, 8.631, 23.022], [3.303, 10.385, 22.534], [3.304, 3.373, 22.525], [3.342, 5.119, 24.485], [9.969, 1.634, 23.017], [0.902, 1.634, 24.547], [0.899, 5.134, 24.543], [7.3, 10.383, 24.113], [3.268, 8.836, 18.864], [7.676, 1.06, 19.739], [0.581, 3.384, 22.726], [2.053, 10.38, 24.122], [6.153, 8.629, 24.536], [0.582, 10.381, 22.739], [2.226, 6.541, 16.956], [8.269, 8.213, 17.952], [6.147, 5.132, 24.534], [9.648, 9.867, 18.764], [8.589, 5.14, 24.476], [8.439, 4.725, 17.782], [3.454, 1.504, 18.169], [3.395, 10.006, 16.908], [10.304, 1.281, 17.21], [2.052, 6.876, 24.115], [5.452, 6.584, 15.815], [1.803, 2.432, 13.092], [4.712, 1.633, 23.014], [7.464, 8.773, 19.851], [6.15, 1.639, 24.538], [1.887, 10.408, 18.702], [6.569, 7.96, 16.823], [4.72, 8.627, 23.012], [6.188, 10.322, 20.462], [5.828, 10.383, 22.728], [4.684, 10.365, 19.111], [2.052, 3.38, 24.113], [5.834, 6.878, 22.714], [4.014, 7.354, 17.537], [8.519, 0.907, 18.092], [1.067, 6.113, 15.127], [8.693, 6.282, 14.825], [7.678, 6.386, 19.041], [5.798, 2.727, 14.124], [5.48, 1.087, 13.03], [0.756, 3.171, 17.333], [1.127, 0.295, 14.587], [6.159, 0.344, 14.78], [6.21, 2.873, 16.004], [3.026, 8.946, 11.287], [4.585, 3.133, 18.913], [1.727, 7.234, 18.779], [10.048, 7.495, 15.39], [4.057, 8.61, 12.862], [5.801, 3.476, 20.234], [4.851, 8.378, 14.84], [2.38, 4.988, 13.011], [7.866, 2.473, 17.109], [5.535, 9.705, 12.47], [2.514, 7.645, 13.63], [10.052, 3.684, 18.857], [5.434, 9.827, 16.232], [9.414, 6.609, 17.256], [9.859, 4.011, 16.422], [6.524, 4.832, 16.686], [9.256, 8.968, 16.209]]}, "structure_after_r2SCAN": {"cell_angstrom": [10.5, 10.5, 30.0], "elements": "Si Si Si O Si O Si O O O O Si Si Si Si O O Si O Si Si O O Si O Si O O Si O O Si O Si O Si Si O Si Si Si O O O O O O O O Si O O O O Si O O O O O O O O O O O O O O O O O O Hf Hf O O O O O O O O O Hf O O O O O O O O Hf O O O Hf O Hf O O Hf O Hf Hf Hf O O O Hf O O Hf Hf O O Hf O O Hf Hf O O O Hf Hf O O Hf Hf O Hf O O O O Hf Hf O O Hf O O Ta O O O O Ta Ta O O Zr O O O Ta Ta Ta O O O O O O Zr O O O O", "tags": "101111000111011101011101101001101000010001110000010101001001000001010111211112112111222122212111221211221122222222112222112121111211212112121221111111111111111111111111111", "positions_angstrom": [[4.57, 6.172, 10.723], [4.583, 10.281, 6.373], [2.258, 6.072, 14.02], [8.673, 9.963, 12.308], [8.974, 8.376, 12.307], [8.36, 3.893, 10.324], [7.96, 3.932, 8.758], [3.571, 0.845, 5.615], [2.392, 4.998, 7.877], [1.118, 8.141, 16.251], [5.789, 6.852, 9.904], [7.613, 6.013, 13.451], [2.43, 1.911, 6.132], [1.8, 0.749, 13.199], [4.201, 3.205, 10.594], [2.822, 0.644, 9.958], [4.439, 0.126, 7.976], [1.681, 3.682, 12.066], [9.932, 1.533, 7.631], [9.098, 3.742, 11.753], [8.424, 0.882, 11.584], [4.566, 6.933, 12.138], [4.771, 2.489, 9.153], [1.91, 9.963, 10.582], [4.413, 2.117, 11.75], [3.667, 1.329, 8.777], [4.952, 4.599, 10.865], [2.744, 3.464, 5.704], [8.448, 7.494, 6.93], [3.42, 5.818, 15.202], [1.125, 0.124, 11.845], [3.612, 7.319, 6.66], [9.974, 8.091, 13.572], [7.721, 10.218, 6.191], [0.664, 5.128, 6.011], [2.115, 6.365, 8.708], [6.062, 6.389, 8.398], [9.139, 2.183, 12.245], [2.249, 4.91, 6.252], [8.604, 1.15, 8.485], [9.87, 1.815, 6.027], [2.578, 3.497, 10.71], [0.865, 9.247, 9.556], [9.554, 7.941, 10.875], [9.361, 3.34, 5.69], [0.924, 1.578, 5.562], [7.606, 2.42, 8.3], [9.434, 7.773, 8.208], [8.337, 8.736, 5.889], [10.376, 7.934, 9.501], [4.711, 6.505, 7.538], [3.36, 0.198, 13.367], [7.852, 10.403, 7.804], [6.862, 1.229, 11.782], [9.651, 4.77, 6.433], [9.295, 4.494, 8.006], [0.715, 6.55, 9.448], [6.132, 10.405, 5.846], [3.072, 6.178, 5.604], [8.248, 4.702, 12.741], [4.128, 8.732, 6.074], [7.008, 7.414, 7.623], [8.808, 6.131, 6.099], [6.715, 4.896, 8.388], [2.352, 7.602, 7.669], [7.72, 7.369, 12.553], [8.712, 0.802, 5.448], [3.188, 6.345, 9.933], [2.51, 1.845, 7.759], [8.889, 0.8, 10.03], [6.115, 5.878, 14.018], [0.172, 4.134, 11.688], [8.045, 1.499, 24.189], [0.981, 6.642, 20.493], [0.257, 9.993, 20.128], [7.035, 3.737, 19.175], [7.098, 10.199, 17.245], [8.015, 3.25, 22.234], [4.875, 1.548, 20.703], [1.599, 2.458, 18.887], [0.36, 8.485, 24.262], [1.886, 8.615, 20.481], [4.686, 1.451, 16.633], [1.837, 4.898, 20.362], [4.169, 4.987, 22.719], [8.048, 8.491, 24.198], [8.012, 10.238, 22.242], [-0.311, 1.417, 20.652], [5.289, 3.24, 22.422], [2.799, 1.492, 24.201], [8.018, 6.749, 22.233], [1.671, 4.505, 17.184], [0.045, 6.744, 22.433], [0.474, 3.428, 20.273], [5.107, 5.131, 20.585], [9.848, 5.161, 20.68], [2.8, 8.482, 24.189], [6.759, 6.74, 23.815], [9.84, 8.298, 20.69], [9.425, 4.995, 22.72], [1.875, 1.749, 16.465], [4.702, 8.305, 20.517], [6.753, 3.245, 23.815], [2.766, 6.721, 22.241], [6.4, 6.9, 20.443], [0.964, 10.223, 16.359], [9.425, 8.49, 22.732], [2.759, 10.244, 22.244], [2.76, 3.232, 22.235], [2.798, 4.978, 24.195], [9.425, 1.493, 22.727], [0.358, 1.493, 24.257], [0.355, 4.993, 24.253], [6.756, 10.242, 23.823], [3.074, 8.667, 18.818], [7.261, 1.039, 19.591], [0.037, 3.243, 22.436], [1.51, 10.238, 23.832], [5.609, 8.488, 24.246], [0.038, 10.24, 22.449], [2.101, 6.389, 16.836], [8.061, 8.172, 17.84], [5.604, 4.991, 24.244], [9.306, 9.812, 18.67], [8.045, 4.999, 24.186], [8.177, 4.65, 17.598], [3.142, 1.37, 17.984], [3.106, 9.888, 16.756], [10.028, 1.172, 17.074], [1.508, 6.735, 23.826], [5.321, 6.521, 15.69], [1.731, 2.37, 13.034], [4.168, 1.492, 22.725], [7.062, 8.66, 19.708], [5.606, 1.498, 24.248], [1.64, 10.272, 18.592], [6.404, 7.931, 16.678], [4.176, 8.486, 22.722], [5.847, 10.252, 20.243], [5.284, 10.242, 22.438], [4.492, 10.252, 18.781], [1.509, 3.239, 23.824], [5.291, 6.737, 22.424], [3.866, 7.228, 17.479], [8.257, 0.902, 17.982], [0.923, 6.005, 14.99], [8.486, 6.254, 14.799], [7.341, 6.31, 18.837], [5.7, 2.706, 13.983], [5.394, 1.017, 12.938], [0.478, 3.051, 17.138], [0.983, 0.181, 14.474], [5.999, 0.342, 14.734], [5.928, 2.775, 15.868], [2.95, 8.906, 11.216], [4.332, 3.074, 18.601], [1.534, 7.092, 18.619], [9.921, 7.384, 15.335], [3.944, 8.57, 12.811], [5.472, 3.339, 19.988], [4.679, 8.34, 14.758], [2.322, 4.917, 12.919], [7.602, 2.414, 16.954], [5.451, 9.64, 12.418], [2.38, 7.579, 13.522], [9.723, 3.507, 18.64], [5.179, 9.796, 16.152], [9.205, 6.552, 17.192], [9.611, 3.937, 16.227], [6.318, 4.762, 16.528], [9.249, 8.942, 16.171]]}, "run_times": ["melt and quench of 2 cells with the learned potential PET-MAD, 64 runs (171 atoms): 2,105 to 7,622 s each on 4 vCPUs (AMD EPYC, Intel Xeon).", "r²SCAN relaxation, 127 runs (171 atoms): 131 to 678 s each on 16 vCPUs (AMD EPYC, Intel Xeon).", "HSE06 single point, 4 runs (171 atoms): 549 to 724 s each on 16 vCPUs (AMD EPYC)."]}